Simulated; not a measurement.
{"formula": "Mg2TaMoO6", "space_group": "R3", "property": "relaxed structure and formation energy", "method": {"name": "r²SCAN+U (U = 2.7 eV on Mo)", "program": "our DFT code", "known_error": "On oxides and halides with a U in our tests, it missed measured formation enthalpies by 0.03 eV per atom and volumes by 1% on average. Its competing phases and elements may have used any of our builds. Put on one zero, their energies agreed within 0.13 meV per atom in nine of ten, but about one magnetic run in fifty ended in another state."}, "notes": ["A learned potential took the relaxation's first steps, and DFT finished it. No distortion of lower symmetry was looked for, except any that an order of spins or orbitals brings, so the crystal may be unstable against one.", "The values with spin–orbit coupling rest on a further run, with no atom moved and the spins started along c. All the others leave it out.", "The hull is built from a list of measured and predicted phases of these elements, in the same method. Most of those were relaxed by a learned potential and then loosely by DFT, which in a few left the potential's cell as it was.", "The energies of the metals with a U, and of O₂, F₂ and Cl₂, each have a shift that is fitted to measured formation enthalpies.", "A label such as Mg1 counts that element's sites, in the structure's order.", "The formation energy is relative to hcp Mg, bcc Ta, Mo's fitted energy and O₂'s fitted energy.", "In r²SCAN+U, our DFT code puts Mo₂O₃, of which our lists have no measured sample, 0.2 eV per Mo below a mixture of Mo and MoO₂, with the metal at its fitted energy. VASP, whose U acts on other orbitals, puts it 0.1 eV above. So the energy of a reaction in which trivalent Mo changes its valence is unsure by a few tenths of an eV per Mo, which can bear on the energy above the hull. The U also works against Mo–Mo bonds, and removes the pairs of MoO₂'s measured structure.", "Its gap is called direct or indirect in the zone of the magnetic cell, which is twice as large as the crystal's primitive cell and folds its bands.", "The gap in r²SCAN+U may be too narrow, but a U on Mo or W can also open a gap in a crystal that is really a metal.", "r²SCAN+U can choose the wrong magnetic order, or give one to a crystal that really has none."], "values": {"formation_energy_eV_per_atom": -2.846, "energy_above_hull_meV_per_atom": 25, "band_gap_eV": 3.16, "gap_is_direct": false, "least_direct_gap_eV": 3.2, "density_g_per_cm3": 6.3, "volume_Å3_per_atom": 11.1, "magnetic_order": "antiferromagnetic", "kind_of_order_is_decided_in_this_method": true, "net_moment_μB_per_formula_unit": 0.0, "formation_energy_with_spin_orbit_eV_per_atom": -2.844, "band_gap_with_spin_orbit_eV": 3.06, "dimensions_of_bonding": 3, "is_polar": true, "nearest_neighbours_Å": {"Ta–O": 1.96, "Mg–O": 2.0, "Mo–O": 2.11}, "neighbours": {"Mg1": "6 O (3 at 2.06 and 3 at 2.19 Å) [MgO₆ octahedron, angles 75 to 104°]", "Mg2": "6 O (3 at 2.00 and 3 at 2.26 Å) [MgO₆ octahedron, uneven bonds, angles 79 to 107°]", "Ta": "6 O (3 at 1.96 and 3 at 2.03 Å) [TaO₆ octahedron, angles 82 to 98°]", "Mo": "6 O (3 at 2.11 and 3 at 2.16 Å) [MoO₆ octahedron, angles 83 to 98°]", "O1": "1 Ta at 1.96 Å, 2 Mg at 2.06 and 2.26 Å and 1 Mo at 2.16 Å", "O2": "2 Mg at 2.00 and 2.19 Å, 1 Ta at 2.03 Å and 1 Mo at 2.11 Å"}, "shortest_distances_of_other_pairs_Å": {"Mg–Ta": 2.89, "Mg–Mo": 2.93, "Mg–Mg": 3.79, "Ta–Mo": 3.82}, "lowest_mixture_of_other_formulas": [{"formula": "Mg4Ta2O9", "space_group": "P-3c1", "share_of_atoms": 0.75, "formation_energy_eV_per_atom": -3.187, "structure_is_from": "the Materials Project"}, {"formula": "Mo2O3", "space_group": "R-3c", "share_of_atoms": 0.25, "formation_energy_eV_per_atom": -1.926, "structure_is_by_analogy": true}], "energy_above_that_mixture_meV_per_atom": 25}, "structure": {"cell": {"a": 5.223, "c": 14.1}, "sites": [["Mg", "3a", 0, 0, 0], ["Mg", "3a", 0, 0, 0.4965], ["Ta", "3a", 0, 0, 0.2049], ["Mo", "3a", 0, 0, 0.7043], ["O", "9b", 0.0284, 0.3404, 0.2725], ["O", "9b", 0.0405, 0.6694, 0.7772]], "relaxed_in": "r²SCAN+U (U = 2.7 eV on Mo)", "before_relaxation": {"source": "a calculated one from the Alexandria database", "space_group": "R3", "cell": {"a": 5.288, "c": 14.283}, "sites": [["Mg", "3a", 0, 0, 0], ["Mg", "3a", 0, 0, 0.4962], ["Ta", "3a", 0, 0, 0.205], ["Mo", "3a", 0, 0, 0.7046], ["O", "9b", 0.0275, 0.3386, 0.2727], ["O", "9b", 0.041, 0.6688, 0.7779]]}}, "notes_on_the_results": {"notes": ["Through its 6 O, Mg1 shares a face with 1 Ta, edges with 3 Mo, and corners with 6 Mg (Mg–O–Mg 126 to 129°) and 3 Ta. Through its 6 O, Mg2 shares a face with 1 Mo, edges with 3 Ta, and corners with 6 Mg (Mg–O–Mg 126 to 129°) and 3 Mo. Through its 6 O, Ta shares a face with 1 Mg, edges with 3 Mg, and corners with 3 Mg and 6 Mo. Through its 6 O, Mo shares a face with 1 Mg, edges with 3 Mg, and corners with 3 Mg and 6 Ta.", "Another structure of this formula, one from the Materials Project in space group P2_1/m, lies 61 meV per atom above the crystal.", "Occupations of the d shells' natural orbitals, out of 1 for each spin, with U = 2.7 eV on Mo: Mo, majority 0.98 × 3, 0.29 × 2 and minority 0.25 × 2, 0.11, 0.10 × 2."]}, "run_times": {"relaxation_and_ground_state": ["The learned potential PET-MAD, first guess at the structure, which DFT may not use (10 atoms): 15 s on 4 vCPUs (AMD EPYC).", "Our DFT code, r²SCAN+U single point, 6 runs (spin-polarised): from 10 s (10 atoms, 98 k-points) to 29 s (10 atoms, 7×7×7 k-mesh) on 4 vCPUs (AMD EPYC), summing to 2.0 min.", "Our DFT code, r²SCAN+U single point, 2 runs (spin-polarised): 14 s (10 atoms, 392 k-points) and 37 s (20 atoms, 196 k-points) on 16 vCPUs.", "Our DFT code, r²SCAN+U relaxation (10 atoms, 98 k-points, spin-polarised, 7 steps): 14 s on 16 vCPUs (AMD EPYC).", "Our DFT code, r²SCAN+U single point (10 atoms, 4×4×4 k-mesh, light settings): 7 s on 4 vCPUs (AMD EPYC).", "Our DFT code, r²SCAN+U single point with band energies, 3 runs (20 atoms, 196 k-points, spin-polarised): from 17 s (bands at 15 k-points) to 26 s (bands at 52 k-points) on 16 vCPUs (AMD EPYC), summing to 67 s.", "Our DFT code, r²SCAN+U single point with band energies (20 atoms, 32 k-points, bands at 10 k-points, spin-polarised): 21 s on 4 vCPUs (AMD EPYC).", "Our DFT code, r²SCAN+U+SOC single point with band energies, 2 runs (20 atoms, 32 k-points): 45 s (bands at 10 k-points) and 8.9 min (with a search for the band edges over many further k-points) on 16 vCPUs (AMD EPYC).", "Together these used 3.3 vCPU-hours."]}}